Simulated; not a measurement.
{"formula": "La2SnS5", "space_group": "Pbam", "property": "point defect", "of": {"defect": "Sn on S's site", "site": ["S", "4g", 0.1867, 0.0697, 0]}, "method": {"name": "r²SCAN supercell at one k-point, searched from several starting structures in PBEsol, corrected for its size, and set against HSE06's band edges", "program": "VASP 6.6.1, with our DFT code for the band edges and the permittivity, and pydefect 0.10.1 for the correction", "known_error": "This sort of defect wasn't checked systematically, but donors' levels deeper than 0.1 eV were 0.4 eV from measured ones on average, and anion vacancies' 0.6 eV; formation energies were 0.5 eV off for Schottky and Frenkel pairs, nearly all in halides, and a like calculation of neutral oxygen vacancies was 0.8 eV off."}, "notes": ["Charges from +4 to −2 were calculated, in a supercell of 64 atoms whose images lie 11.3 Å apart. There, at one mean-value k-point, away from Γ, VASP relaxed 25 defect structures with PBEsol, and then, with r²SCAN, the best at each charge that the defect held. A relaxation stops, often at its first step in the second functional, once it is predicted to gain under 4 meV more in the first or 8 meV in the second, and that gain is counted. One that runs out of steps may have up to 50 meV left. The size correction (after Kumagai and Oba) uses a static permittivity of 22 to 27 by axis, from our DFT code's perturbation theory with r²SCAN. That functional gives this crystal a direct gap of only 0.31 eV, so the permittivity is a rough one, from a coarse k-mesh that avoids the points of high symmetry. Of three sites it is on the one that is lowest at a charge of −2, by 1.31 and 1.45 eV in PBEsol. Its other charges were started only there, and on another site its levels may differ."], "caution": "Some of these results are doubtful; see the notes after them.", "values": {"host_band_gap_eV": 0.59, "stable_charges": [4, 3, 2, 0], "further_charges_may_be_stable": true, "transition_levels": [{"charges": "+4/+3", "above_valence_band_eV": 0.15, "below_conduction_band_eV": 0.44}, {"charges": "+3/+2", "above_valence_band_eV": 0.33, "below_conduction_band_eV": 0.26}, {"charges": "+2/0", "above_valence_band_eV": 0.57, "below_conduction_band_eV": 0.03}], "formation_energy_with_fermi_level_at_valence_band_top_eV": {"+4": 0.34, "+3": 0.49, "+2": 0.83, "+1": 1.4, "0": 1.96, "-1": 3.18}, "formation_energy_with_fermi_level_in_mid_gap_eV": 1.39, "growth_for_these_energies": {"favours_the_defect": "most", "chemical_potentials_from_elements_at_0_K_eV": {"Sn": -0.26, "S": -0.71}, "in_equilibrium_with": ["solid La₂S₃ from the Materials Project", "solid SnS from the Materials Project"]}, "opposite_growth": {"chemical_potentials_from_elements_at_0_K_eV": {"Sn": -1.26, "S": -0.1}, "in_equilibrium_with": ["solid SnS₂ from the Materials Project", "solid LaS₂ from the Materials Project"], "adds_to_formation_energy_eV": 1.61}, "unpaired_electrons": {"+4": 0, "+3": 1, "+2": 0, "0": 0}, "capture_of_a_carrier": {"charge_before": 2, "captures": "hole", "zero_phonon_line_eV": 0.33, "relaxation_energy_eV": 0.34, "mean_phonon_energy_meV": 18, "huang_rhys_factor": 18.9, "classical_barrier_to_nonradiative_capture_eV": 0.0, "emission_peak_if_radiative_eV": null, "emission_width_at_300_K_eV": null}}, "structure": {"cell": {"a": 7.978, "b": 11.352, "c": 4.024}, "sites": [["La", "4g", 0.0742, 0.3312, 0], ["Sn", "2b", 0, 0, 0.5], ["S", "2d", 0, 0.5, 0.5], ["S", "4g", 0.1867, 0.0697, 0], ["S", "4h", 0.1431, 0.7987, 0.5]], "relaxed_in": "r²SCAN", "starting_structure": "a calculated one from the Materials Project"}, "ground_state": {"method": "r²SCAN", "program": "our DFT code", "energy_above_hull_meV_per_atom": 0, "magnetic_order": "none"}, "notes_on_the_results": {"notes": ["Aligned by the mean electrostatic potential, HSE06's valence-band top lies 0.30 eV below r²SCAN's, and its conduction-band bottom 0.08 eV above r²SCAN's, whose gap is 0.21 eV with the supercell's settings. These values leave out spin–orbit coupling, which hardly changes the ground state's gap. Unless it is said below, a deep level stays put while those edges move, so its depth changes by that edge's shift.", "The level (+2/0) takes more than one electron at once, but there the charge +1 lies 0.01 eV higher, so near that a negative U isn't shown.", "At a charge of 0, it has 2 S at 2.75 to 2.81 Å, 2 Sn at 2.88 to 2.91 Å and 2 La at 3.27 Å, where S had 2 Sn at 2.63 Å and 3 La at 3.10 to 3.31 Å (of which 1 La is now 3.54 Å away). At a charge of +2, it has 2 S at 2.55 to 2.71 Å, 1 Sn at 2.94 Å and 3 La at 3.22 to 3.49 Å, where S had 2 Sn at 2.63 Å and 3 La at 3.10 to 3.31 Å (of which 1 Sn is now 3.55 Å away), and lies 0.5 Å off the site. At a charge of +3, with one unpaired electron and 46% of the atoms' spin on one Sn, it has 2 S at 2.59 Å and 2 La at 3.26 to 3.36 Å, where S had 2 Sn at 2.63 Å and 3 La at 3.10 to 3.31 Å (of which 1 La is now 3.41 Å away and 2 Sn are now 3.32 to 3.38 Å away), and lies 0.4 Å off the site. At a charge of +4, it has 3 S at 2.47 to 2.87 Å and 1 La at 3.34 Å, where S had 2 Sn at 2.63 Å and 3 La at 3.10 to 3.31 Å (of which 2 La are now 3.47 to 3.54 Å away and 2 Sn are now 3.16 to 3.83 Å away), and lies 0.8 Å off the site.", "At a charge of +2 the defect can capture a hole from the valence-band top, which frees 0.33 eV. The atoms then move, by 4.7 amu^½ Å in mass-weighted distance, and give 0.34 eV to phonons, which is more than that, so it gives off no light. Of that relaxation, 0.07 eV is the correction for the cell's size, mostly for the ions' polarisation beyond it. The motion and its forces are only those within the cell. By the forces that set off that motion, the phonons' mean energy is 18 meV, and so the Huang–Rhys factor is 19. The two states' parabolas cross 0.00 eV up, which is the classical barrier to capture without light. Any error in HSE06's gap passes into these energies. Stiff modes rule the phonons' mean energy, so the Huang–Rhys factor is a lower bound. In our tests in GaN, this method's emission peaks were 0.15 to 0.9 eV too low.", "That near the valence-band top, and at so high a charge, (+4/+3) may not lie in the gap at all, given the error of the correction for the cell's size. Not every starting structure settled in the search for a distortion that traps an electron at a charge of +2, so a lower state at a charge of +1 may have been missed.", "With the Fermi level at the valence-band top, the formation energy is 4.47 eV at a charge of −2. By these runs that charge is never stable, and in a larger cell the defect may not keep it.", "At a charge of −1, where it isn't stable, the last carriers may be the band's own, which only so small a cell holds near the defect. The level (+4/+3) lies inside r²SCAN's own valence band, and would leave the gap if it moved with that edge to HSE06's. The charge +3 is stable by only 0.09 eV, which is within this method's error, so it may not be stable at all. No charge more positive than +4 was calculated, though it may reach one, so a level may be missing, and the formation energy too high. Only the nearest neighbours are listed, so longer bonds may be left out.", "The remaining notes are on the crystal's structure and ground state.", "In r²SCAN, a gap as narrow as this crystal's is often half the real one, or less."]}, "run_times": {"this_property": ["Our DFT code, r²SCAN single point (16 atoms, 24 k-points): 13 s on 4 vCPUs (AMD EPYC).", "Our DFT code, HSE06 single point with band energies, 2 runs (16 atoms, 48 k-points): 2.0 min (bands at 1 k-point) and 2.6 min (bands at 4 k-points) on 32 vCPUs (AMD EPYC).", "Our DFT code, r²SCAN single point with band energies (16 atoms, 72 k-points, bands at 4 k-points): 24 s on 4 vCPUs (AMD EPYC).", "Our DFT code, r²SCAN DFPT permittivity and Born charges with their ground state (16 atoms, 30 k-points): 2.5 min on 16 vCPUs (AMD EPYC).", "Our DFT code, r²SCAN DFPT Γ-point phonons with their ground state (16 atoms, 30 k-points): 21 min on 16 vCPUs (AMD EPYC).", "pydefect, finite-size charge corrections, 31 runs: 2 to 3 s each on 4 vCPUs (AMD EPYC), summing to 78 s.", "Its runs, timed or not, include those on the perfect crystal, and any on an element, but not those behind its hull of competing phases."]}}